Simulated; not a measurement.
{"material": "amorphous Al₀.₅Dy₀.₅O₁.₀₉N₀.₂₇ on 4H-SiC", "family": "amorphous insulators on GaN and silicon carbide", "design": {"channel": "4H-SiC", "host": "Al", "guest": "Dy", "share": 0.5, "nitrogen": 0.2}, "what": "band alignment of amorphous Al₀.₅Dy₀.₅O₁.₀₉N₀.₂₇ on 4H-SiC(0001)", "method": "The line-up is the mean of 10 stacks in r²SCAN, and the insulator's edges are the median of 6 vibrating cells in dielectric-dependent PBE0. All were quenched with the learned potential PET-MAD. The channel's edges are HSE06's, with spin–orbit coupling. The code is our DFT code, but for the channel's lattice and spin–orbit shift and the permittivity, which are VASP's. The interfaces are abrupt, with no interlayer. A stack has a gap if r²SCAN gives it over 0.3 eV at its one k-point. The others are averaged in, and the barriers are unsound if they are the majority. The optical permittivity is from r²SCAN in VASP.", "check_against_measurements": {"summary": "Barriers for holes were compared with 18 photoemission values from three groups, mostly of simple oxides on GaN. A change of insulator within one group's values was 0.63 eV off, against 1.03 eV for predicting no change, but among the metal oxides alone it was hardly better than predicting no change. Barriers for electrons failed the same check (1.6 eV off, no better than no change), and oxynitrides, the interface's own dipole and the other properties are unchecked.", "properties": {"barrier for holes": {"bar": "missed, with an error in a change of 0.63 eV, where 0.5 was allowed and predicting no change gives 1.03", "least_change_taken_as_resolved": "0.65 eV"}}, "failed": {"barrier for electrons": "an error in a change of 1.63 eV, against a bar of 0.50 and 1.60 for predicting no change"}}, "known_limit": "Against 12 measured cases on GaN and SiC, ten of this method's conduction edges were within about 0.8 eV, as often high as low. MgO's was about 3 eV too low, and that of an oxide of Al and Ti 1.5 eV too high. So a change in the barrier for electrons between insulators was no better than predicting none. Where our DFT code holds a lanthanide's 4f shell in the core, it uses pslibrary's PAW files with an added f projector. That projector was set by agreement with VASP, so a repeat in VASP isn't wholly independent.", "caveats": ["The learned potential treated Dy as Y. DFT has Dy with its 4f shell in the core, so the edges leave out any 4f levels.", "By our own rule, a cell is partly crystallised if its cations' strongest Bragg peak is over half a perfect crystal's. Glassy ones have 0.15 to 0.4 of it, and some lie between.", "The hybrid's gaps of these glasses can miss those of real films by about 2 eV either way. Silica's is 9.9 eV against a measured 8.9 (Afanas'ev and Stesmans, 2000), and MgO's barriers on GaN are 2.3 eV for holes and 0.1 for electrons, against a measured 1.2 and 2.8 (Supardan and colleagues, 2019)."], "against_photoemission": "This very pair wasn't compared. In the check's Al₂O₃ on 4H-SiC, the insulator's conduction edge over the channel's valence edge is 0.82 eV below one group's measured value, and the barrier for holes is 0.71 eV above one group's measured value. In the check's Al₂Hf₂O₇ on 4H-SiC, the insulator's conduction edge over the channel's valence edge is 0.24 eV below one group's measured value, and the barrier for holes is 1.01 eV above one group's measured value. Nitrogen moves the valence edge, and this design may miss by another amount.", "percent_of_stacks_with_a_gap": 100.0, "channel_gap_ev": 3.137, "values": {"electron_barrier_ev": 0.218, "hole_barrier_ev": 1.508, "insulator_gap_ev": 4.863, "density_g_cm3": 5.978, "optical_permittivity": 3.638}, "standard_errors_of_sampling": {"electron_barrier_ev": 0.135, "hole_barrier_ev": 0.147, "insulator_gap_ev": 0.102, "density_g_cm3": 0.07, "optical_permittivity": 0.027}, "partly_crystallised_but_counted_with_the_rest": {"stacks": "0 of 10", "cells_of_the_glass": "0 of 6"}, "definitions": "The barrier for holes is the channel's valence edge less the insulator's, and that for electrons is the insulator's conduction edge less the channel's. By our own rule, the glass's valence edge passes over one filled level for every 20 anions, which in oxides usually puts it 0.2 to 0.7 eV under the highest, and with nitrogen can put it further. Its conduction edge passes over up to as many empty levels that are spread over fewer than ten atoms.", "run_times": ["r²SCAN and HSE06 on the channel's crystal in our DFT code (8 atoms): 8 s on 16 vCPUs (Intel Xeon).", "melt, quench and vibrations of the glass with PET-MAD, 6 runs (109 atoms): 1,668 to 1,944 s each on 4 vCPUs (AMD EPYC).", "r²SCAN relaxation of the glass in our DFT code, 6 runs (109 atoms): 128 to 731 s each on 16 vCPUs (AMD EPYC, Intel Xeon).", "levels of the glass in our DFT code, once with HSE06 and twice with dielectric-dependent PBE0, 6 runs (109 atoms): 187 to 543 s each on 16 vCPUs (AMD EPYC, Intel Xeon).", "melt and quench of the insulator on the channel with PET-MAD, 10 runs (283 atoms): 1,103 to 1,355 s each on 16 vCPUs (AMD EPYC).", "r²SCAN relaxation of the stack in our DFT code, 10 runs (379 atoms): 196 to 485 s each on 16 vCPUs (AMD EPYC, Intel Xeon)."]}